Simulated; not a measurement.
{"formula": "Tb3Co2Ge4", "space_group": "C2/m", "property": "magnetic ground state among collinear orders", "method": {"name": "r²SCAN", "program": "our DFT code", "known_error": "On metals of V to Ni other than oxides and halides in our tests, it told rightly whether a magnet has a net moment or is an antiferromagnet in 82 of 96, made strong magnets' net moments 14% too large on average, and gave moments to 13 of 22 that have no magnetic order. Its competing phases and elements may have used one too. Put on one zero, their energies agreed within 0.13 meV per atom in nine of ten, but about one magnetic run in fifty ended in another state."}, "notes": ["The moments are spins alone, and a site's is that within a sphere whose radius is about 0.4 of its atom's shortest bond.", "Tb is calculated as trivalent, with its 4f electrons held in the core, so their moment and levels are left out. Its PAW file is pslibrary's, regenerated with an added f projector that was set by agreement with VASP.", "r²SCAN puts the magnetic metals Cr, Fe and Co too low in energy beside many of their compounds, so one that has been made can seem unstable, most of all where that element is among its competing phases.", "r²SCAN can give a metal moments that are too large, or that the real one lacks, and can choose the wrong order."], "caution": "Some of these results are doubtful; see the notes after them.", "values": {"magnetic_order_without_4f_moments": "antiferromagnetic", "kind_of_order_is_decided_in_this_method": true, "net_moment_without_4f_moments_μB_per_formula_unit": 0.0, "site_moments_without_4f_moments_μB": {"Co": [1.22, -1.22]}, "list_of_orders": [{"order": "the ground state's order (spins opposed in half of the Co–Co pairs at 3.06 Å, all at 5.05 Å and all at 5.95 Å)", "energy_meV_per_magnetic_atom": -16.0}, {"order": "spins opposed in none of the Co–Co pairs at 3.06 Å, all at 5.05 Å and none at 5.95 Å", "energy_meV_per_magnetic_atom": -12.6}, {"order": "spins opposed in half of the Co–Co pairs at 3.06 Å, none at 5.05 Å and all at 5.95 Å", "energy_meV_per_magnetic_atom": -8.3}, {"order": "spins opposed in half of the Co–Co pairs at 3.06 Å, all at 5.05 Å and none at 5.95 Å", "energy_meV_per_magnetic_atom": -6.1}, {"order": "parallel spins", "energy_meV_per_magnetic_atom": 0}, {"order": "spins opposed in all of the Co–Co pairs at 3.06 Å, none at 5.05 Å and none at 5.95 Å", "energy_meV_per_magnetic_atom": 15.6}]}, "structure": {"cell": {"a": 10.646, "b": 4.16, "c": 8.059, "beta": 107.89}, "sites": [["Tb", "2a", 0, 0, 0], ["Tb", "4i", 0.3752, 0, 0.3089], ["Co", "4i", 0.3105, 0, 0.6339], ["Ge", "4i", 0.0981, 0, 0.3999], ["Ge", "4i", 0.2898, 0, 0.9209]], "relaxed_in": "r²SCAN", "starting_structure": "a calculated one from the Materials Project"}, "ground_state": {"method": "r²SCAN", "program": "our DFT code", "energy_above_hull_meV_per_atom": 16}, "notes_on_the_results": {"notes": ["By their coarse meshes of k-points, the list's energies can be several meV off.", "Spins are opposed in half of the Co–Co pairs at 2.99 Å and in all at 4.16 Å. The spins form (110) layers 1.5 to 2.4 Å apart, two up and two down.", "This is the lowest state found from 13 collinear starts. The list's distances and energies, per Co, are from rougher runs with fewer k-points, on the structure relaxed from parallel spins. With the two compared states relaxed and with the full k-points, this state lies 24 meV per Co below parallel spins. The list leaves out further states, from +5.8 up.", "By our own fit to the orders' energies, the couplings compete. So a non-collinear order, which this search leaves out, may be lower."]}}